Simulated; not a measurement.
{"formula": "BaSrPt8B2", "space_group": "P6/mmm", "property": "plasma frequency and Fermi velocity", "method": {"name": "r²SCAN", "program": "The DFT code and BoltzTraP2 26.3.1", "known_error": "In our tests on 28 metals, its plasma frequencies missed the measured ones by 13% in the median and were mostly too high, most of all in the magnets Fe and FeSn, at 1.7 and 2.6 times the measured."}, "notes": ["BoltzTraP2 interpolated the bands from 560 irreducible k-points. The sums over the Fermi surface are at 300 K, without spin–orbit coupling. The plasma frequency is Drude's, unscreened. All electrons are taken to have one mean free path λ, which isn't calculated. Correlations that make electrons heavier are left out."], "values": {"plasma_frequency_eV": 3.63, "rms_fermi_velocity_1e5_m_per_s": 4.49, "resistivity_times_mean_free_path_1e-16_ohm_m2": 18.0, "lowest_plasma_frequency_eV": 2.78, "highest_plasma_frequency_eV": 4.91, "resistivity_times_mean_free_path_along_best_axis_1e-16_ohm_m2": 10.7, "resistivity_times_mean_free_path_along_worst_axis_1e-16_ohm_m2": 27.4}, "structure": {"cell": {"a": 5.604, "c": 7.502}, "sites": [["Ba", "1a", 0, 0, 0], ["Sr", "1b", 0, 0, 0.5], ["Pt", "2c", "1/3", "2/3", 0], ["Pt", "6i", 0.5, 0, 0.3035], ["B", "2d", "1/3", "2/3", 0.5]], "relaxed_in": "r²SCAN", "starting_structure": "a calculated one from the Open Quantum Materials Database"}, "ground_state": {"method": "r²SCAN", "program": "dft", "energy_above_hull_meV_per_atom": 0, "magnetic_order": "none"}, "notes_on_the_results": {"notes": ["The plasma frequency is 2.78 eV in the ab plane and 4.91 along c, with a root mean square of 3.63. On their own k-mesh, these sums have 0.43 states per eV and atom at the Fermi level.", "The resistivity times λ is 27.4 × 10⁻¹⁶ Ω m² in the ab plane and 10.7 along c, with a harmonic mean of 18.0."]}, "run_times": {"this_property": ["r²SCAN single point with band energies (12 atoms, 294 k-points, bands at 48 k-points): 43 s on 4 vCPUs (Intel Xeon).", "r²SCAN single point with band energies, 6 runs (12 atoms, 294 k-points): from 12 s (bands at 95 k-points) to 49 s (bands at 320 k-points) on 16 vCPUs (AMD EPYC), summing to 2.4 min.", "BoltzTraP2, band interpolation and Boltzmann transport, 4 runs (12 atoms, 7 bands): from 6 s (48 irreducible k-points) to 10 s (560 irreducible k-points) on 4 vCPUs (AMD EPYC), summing to 32 s.", "Together these used 44 vCPU-minutes."]}}